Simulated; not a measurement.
{"formula": "MnCl2·H2O", "space_group": "Pnma", "property": "band gap and magnetic moments under pressure", "method": {"name": "r²SCAN+U+rVV10 (U = 1.7 eV on Mn), from cells of slightly less and more volume with the shape and atoms relaxed, at 0 K", "program": "dft", "known_error": "In our tests of r²SCAN on nine mostly stiff crystals without moments, the gap's dE/d ln V was on average 1.0 eV from the measured one and its dE/dP 7 meV per GPa, though a soft crystal's error per GPa can be many times that, and those tests say nothing of a magnet's slopes."}, "notes": ["Its molecules, chains or layers are only weakly bound to one another, so the modulus, and any slope per GPa, is rough.", "The remaining notes are on the crystal's structure and ground state.", "In our tests on five chlorides and bromides, the gap in r²SCAN with a U was up to 1.5 eV too narrow.", "r²SCAN+U+rVV10 can choose the wrong magnetic order, or give one to a crystal that really has none."], "caution": "Some of these results are doubtful; see the notes after them.", "values": {"gap_slope_with_pressure_meV_per_GPa": -75.7, "gap_slope_with_log_volume_eV": 1.96, "least_direct_gap_slope_with_log_volume_eV": 1.83, "log_moment_slope_with_log_volume": 0.01, "hydrostatic_bulk_modulus_GPa": 25.9}, "structure": {"cell": {"a": 8.957, "b": 3.669, "c": 11.35}, "sites": [["Mn", "4c", 0.1835, 0.25, 0.0193], ["O", "4c", 0.34, 0.25, 0.1571], ["H", "4c", 0.3139, 0.25, 0.2402], ["H", "4c", 0.448, 0.25, 0.1494], ["Cl", "4c", 0.1856, 0.25, 0.4084], ["Cl", "4c", 0.4657, 0.25, 0.6287]], "relaxed_in": "r²SCAN+U+rVV10 (U = 1.7 eV on Mn)", "starting_structure": "a measured one, of the deuterated compound, from the Crystallography Open Database"}, "ground_state": {"method": "r²SCAN+U+rVV10", "program": "dft", "energy_above_hull_meV_per_atom": 0, "band_gap_eV": 4.12, "magnetic_order": "antiferromagnetic", "kind_of_order_is_decided_in_this_method": false}, "notes_on_the_results": {"notes": ["With 2% less and more volume (steps of 0.02 in ln V), and the shape and atoms relaxed, in the same magnetic order, the pressure changes by +0.55 and −0.49 GPa, which is a bulk modulus of 25.9 GPa. Each 1% of volume changes a by 0.27%, b by 0.30% and c by 0.43%.", "The r²SCAN+U+rVV10 gap changes by −41 meV when squeezed and by +38 meV when stretched, so dE/d ln V is 1.96 eV and dE/dP is −75.7 meV per GPa.", "The least direct gap changes by −38 meV when squeezed and by +36 meV when stretched, so its dE/d ln V is 1.83 eV and its dE/dP is −70.6 meV per GPa.", "The integral of the spin density's size, which is 0.83 μB per atom, changes by −0.02% when squeezed and by +0.02% when stretched, so d ln m/d ln V is 0.01.", "Its elastic constants didn't settle whether the structure is mechanically stable, and these results are for it with its symmetry kept.", "The remaining notes are on the crystal's structure and ground state.", "The magnetic order is undecided, since the lowest states are too close to rank with confidence.", "The gap depends on the order: in r²SCAN+U+rVV10 and on the same k-points, another state, with a net moment of 5.0 μB per formula unit, has a gap that is 0.05 eV narrower."]}, "run_times": {"this_property": ["r²SCAN+U+rVV10 relaxation in a fixed cell, 8 runs (24 atoms, 120 k-points, spin-polarised): from 30 s (2 steps) to 68 s (6 steps) on 16 vCPUs (AMD EPYC), summing to 6.3 min.", "r²SCAN+U+rVV10 single point with band energies, 3 runs (24 atoms, 120 k-points, bands at 45 k-points, spin-polarised): 25 to 29 s each on 16 vCPUs (AMD EPYC), summing to 80 s.", "Together these used 2.0 vCPU-hours."]}}